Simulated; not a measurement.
{"formula": "Ag3Ni2F7", "space_group": "I4/mmm", "property": "lattice thermal conductivity", "of": {"temperature_K": 300}, "method": {"name": "harmonic phonons by finite displacements in r²SCAN+U", "program": "Our DFT code for the forces and phonopy 4.13 for the interpolation, with our own scripts for the force constants and sums", "known_error": "In our tests of r²SCAN, 11 of 136 crystals with a measured structure had an imaginary mode, and in 7 crystals whose lowest mode was at 20i to 73i cm⁻¹, VASP's lay within 9 cm⁻¹ of it."}, "notes": ["Its magnetic state has less symmetry than its space group, as has any distortion that comes with it, which can split modes, and where it makes two kinds of one named point, the softer is listed.", "Wavevectors q are in the reciprocal axes of the conventional cell.", "The remaining notes are on the crystal's structure and ground state.", "In our tests on five chlorides and bromides, the gap in r²SCAN with a U was up to 1.5 eV too narrow. We have tested no fluoride, whose gap may be several eV too narrow.", "r²SCAN+U can choose the wrong magnetic order, or give one to a crystal that really has none."], "values": {"conductivity_W_per_m_K": null}, "structure": {"cell": {"a": 3.945, "c": 19.953}, "sites": [["Ag", "2a", 0, 0, 0], ["Ag", "4e", 0, 0, 0.1868], ["Ni", "4e", 0, 0, 0.4003], ["F", "2b", 0, 0, 0.5], ["F", "4e", 0, 0, 0.3011], ["F", "8g", 0, 0.5, 0.0971]], "relaxed_in": "r²SCAN+U (U = 2.4 eV on Ni)", "starting_structure": "a calculated one from the Alexandria database"}, "ground_state": {"method": "r²SCAN+U", "program": "our DFT code", "energy_above_hull_meV_per_atom": 32, "magnetic_order": "antiferromagnetic"}, "notes_on_the_results": {"notes": ["No conductivity was calculated, since the Boltzmann equation needs every phonon to be real.", "There are imaginary modes at 3 of the 5 wavevectors that were calculated. The lowest calculated mode is 116i cm⁻¹ at q = (1/2, 1/2, 0). It has 100% of its kinetic energy on F, and moves the atoms mostly perpendicular to c. F moves furthest. So the crystal would distort at 0 K, unless zero-point motion prevents it. Heat can make such a structure stable, which harmonic phonons can't show."]}, "run_times": {"this_property": ["Our DFT code, r²SCAN+U single point, 54 runs (spin-polarised): from 26 s (24 atoms, 96 k-points) to 3.0 min (48 atoms, 48 k-points) on 16 vCPUs, summing to 85 min.", "Our DFT code, PBEsol+U single point (24 atoms, 32 k-points, spin-polarised): 20 s on 4 vCPUs (AMD EPYC).", "Our DFT code, PBEsol+U relaxation, 2 runs (24 atoms, spin-polarised): 16 s (32 k-points, 6 steps) and 21 s (128 k-points, 2 steps) on 16 vCPUs (AMD EPYC).", "Our DFT code, PBEsol+U single point with band energies, 2 runs (24 atoms, 128 k-points, spin-polarised): 21 s (bands at 15 k-points) and 27 s (bands at 44 k-points) on 16 vCPUs (AMD EPYC).", "Our DFT code, PBEsol+U DFPT permittivity and Born charges with their ground state (24 atoms, 72 k-points, further k-points of its own for the field's response, spin-polarised): 2.9 min on 16 vCPUs (Intel Xeon).", "phonopy, phonon spectrum and thermal properties from given force constants (12 atoms): 7 s on 4 vCPUs (Intel Xeon).", "phonopy, phonon density of states from given force constants (12 atoms): 4 s on 4 vCPUs (Intel Xeon).", "Together these used 24 vCPU-hours."]}}